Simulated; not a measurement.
{"material": "amorphous SiO₂/largely crystalline HfO₂ with an oxide layer of 50% Sc and 50% Tc", "family": "dipole layers between amorphous silica and largely crystalline hafnia", "design": {"dopant": "Sc", "codopant": "Tc", "share": 50}, "added_cations_1e14_per_cm2": {"Sc": 3.63, "Tc": 3.63}, "method": "Learned potentials made this structure. NEP89 quenched the two films, and PET-MAD relaxed them, and then, with every mass set to 25 u, melted the middle of the stack at 5000 K, held it at 3200 K for 4.5 ps, cooled it to 1400 K in 9 ps and then to 100 K, and relaxed it. r²SCAN at 500 eV (PAW, Γ point, dipole correction) then relaxed it for up to 12 steps, towards 0.12 eV/Å. Atoms tagged 0 stayed where the potentials put them, and those tagged 2 moved as one body. The undoped stacks' and crystalline oxides' values were calculated beforehand in the DFT code, with the same PAW files. A threshold shift is the vacuum step of a blank, which is the same stack with a layer of HfO₂, less this stack's. In trials with Tc alone, no chain of bonds joined the silica to the hafnia in 8 of 11 cells. The shift of such a cell is that of two separate faces with the oxide between them, and not of a bonded gate stack.", "check_against_measurements": "This method missed its check: for six elements, differences between mean shifts were 0.32 V off, where 0.25 was allowed and predicting no change gives 0.44. That supports a large change's direction, and not its size. The other quantities are unchecked. Measured with Sc alone, in other stacks: −0.05 V for a whole film of its oxide, with fixed charge taken out (Adachi et al., ECS Transactions 11(4), 157, 2007). No measured shift was compared for Tc.", "limits": "There is no silicon channel, gate metal or fixed charge, and the layer was put at the interface by hand. The potentials have no explicit long-range electrostatics. PET-MAD's energies favour large dipoles more than r²SCAN's do, so it probably exaggerates differences between layers. The slab's free faces can set its gap. The melt's height is fixed by an assumed volume for each oxide, which the added thickness mostly repeats.", "note": "This is one small glass. Its step scatters from glass to glass by 0.6 to 1.2 V, depending on the layer, so only the mean of many is a prediction. A state's shares are as the DFT code divides it among the atoms, and another division would give other shares.", "zero_of_the_shifts": "The blank only adds HfO₂ to HfO₂, which should shift nothing, yet its vacuum step lies 0.26 ± 0.05 V from that of the stack with no layer, for an unknown cause. So the zero of these shifts is unsure by about that much, and those from the blank were mostly more negative than the measured ones. This layer's mean shift is negative from the blank and positive from the stack with no layer, so the calculation doesn't show which way it moves a threshold.", "threshold_shift_of_all_cells_V": {"mean": -0.241, "standard_error": 0.084, "cells": 105, "mean_from_the_stack_with_no_layer": 0.039}, "r2SCAN": {"vacuum_step_hafnia_less_silica_eV": -1.855, "slab_gap_eV": 1.291, "highest_filled_state_shares": {"O": 0.95, "Si": 0.02, "Hf": 0.0, "Tc": 0.01, "Sc": 0.02}, "lowest_empty_state_shares": {"O": 0.5, "Si": 0.01, "Hf": 0.01, "Tc": 0.48, "Sc": 0.01}, "threshold_shift_V": 0.079, "largest_force_left_eV_per_angstrom": 0.103, "dopants": {"Sc": {"effective_coordination_number": 4.19, "oxygen_bond_angstrom": 2.025, "share_of_its_oxygens_on_Si": 0.56, "share_of_its_oxygens_on_Hf": 0.28}, "Tc": {"effective_coordination_number": 3.94, "oxygen_bond_angstrom": 1.73, "share_of_its_oxygens_on_Si": 0.06, "share_of_its_oxygens_on_Hf": 0.41}}, "Si_O_Si_bridges": 41, "oxygens_on_one_Si": 14, "O_O_bonds": 0}, "structure_from_the_learned_potentials": {"cell_angstrom": [10.5, 10.5, 31.0], "elements": "O O Si O Si Si Si O O O O Si O O O O O O O Si O Si O Si O Si Si O O Si O Si O O O O O Si O O Si O Si Si O O Si O O O O Si Si O O O Si O Si O O O O O O O O Si O Si Si O O O O O Hf O O Hf Hf Hf O O Hf O O O O O Hf O O Hf Hf Hf Hf O O O O O Hf O Hf O O O Hf O O O O O O O Hf Hf Hf Hf Hf O Hf Hf O O O O O O Hf O O Hf O O O Hf O O Hf O O O O O O Tc O O O O Sc O O Tc Tc O O O O O O Sc Tc O O Sc O O Sc O", "tags": "1010111001001001011010101001001001000011101110100000010011100111011000101121211111112112222112121211112112212112222211111121211111112111122111111111111111111111111111111111", "positions_angstrom": [[3.471, 1.171, 9.985], [4.858, 1.587, 7.693], [5.142, 7.088, 9.502], [4.294, 5.002, 6.772], [10.479, 2.453, 11.756], [1.098, 9.068, 14.843], [6.57, 1.867, 20.022], [9.667, 4.363, 6.176], [8.791, 8.791, 8.319], [1.31, 1.676, 11.378], [9.619, 6.216, 7.839], [8.195, 3.984, 6.797], [4.621, 6.515, 10.93], [8.882, 0.385, 5.225], [7.023, 5.058, 6.441], [9.927, 3.352, 10.5], [2.601, 3.229, 5.96], [3.536, 0.838, 12.5], [7.511, 2.362, 10.503], [2.325, 1.642, 6.061], [10.129, 9.229, 15.529], [7.65, 1.052, 6.071], [6.056, 8.41, 9.816], [9.894, 7.629, 8.576], [5.672, 8.428, 12.41], [5.708, 5.776, 7.028], [1.197, 8.036, 6.3], [9.192, 5.751, 12.802], [0.794, 8.129, 7.897], [0.125, 5.529, 6.746], [7.961, 7.661, 11.438], [8.999, 10.402, 8.325], [2.305, 1.253, 7.664], [7.825, 1.024, 19.325], [0.942, 1.291, 5.318], [7.701, 0.554, 7.623], [5.988, 5.991, 8.616], [3.509, 1.893, 8.571], [7.232, 10.292, 11.38], [3.088, 5.134, 15.929], [5.17, 6.862, 12.457], [0.524, 9.231, 5.447], [6.76, 8.757, 11.248], [2.567, 0.62, 11.238], [0.179, 3.515, 12.984], [8.339, 3.732, 8.394], [0.145, 5.123, 13.096], [3.242, 3.494, 8.58], [4.696, 9.592, 7.137], [5.389, 7.23, 6.367], [7.774, 2.646, 6.018], [4.857, 0.524, 6.436], [4.173, 8.086, 7.044], [7.901, 5.048, 10.642], [3.883, 7.493, 8.538], [3.593, 0.827, 5.452], [8.399, 3.651, 9.995], [2.051, 9.597, 11.078], [7.902, 6.089, 11.88], [1.544, 5.079, 7.406], [6.196, 0.616, 5.537], [9.283, 1.408, 12.182], [1.046, 8.185, 13.498], [10.327, 7.468, 10.135], [0.556, 6.672, 5.679], [9.203, 0.44, 9.813], [0.373, 5.468, 14.769], [10.387, 0.167, 5.805], [2.803, 8.039, 6.184], [2.924, 4.26, 7.175], [8.243, 0.988, 11.0], [10.269, 0.291, 7.415], [2.542, 2.806, 23.027], [8.492, 0.974, 22.969], [6.109, 4.487, 23.952], [4.681, 9.57, 15.348], [1.834, 6.234, 24.928], [2.571, 6.2, 23.1], [0.994, 2.593, 16.423], [9.1, 4.631, 20.831], [4.202, 4.018, 17.069], [4.393, 6.341, 20.069], [5.628, 7.89, 19.905], [8.537, 8.066, 22.97], [9.519, 0.985, 24.706], [5.003, 2.755, 22.542], [5.032, 9.735, 22.57], [6.107, 0.987, 23.959], [8.305, 2.735, 25.053], [3.164, 7.985, 24.89], [6.997, 6.24, 23.333], [0.614, 0.883, 21.944], [3.041, 1.136, 21.072], [1.834, 9.731, 24.932], [4.099, 7.997, 23.073], [6.998, 2.736, 23.334], [1.375, 2.595, 21.305], [8.303, 6.229, 25.049], [7.816, 6.247, 21.411], [0.683, 4.493, 21.588], [10.143, 6.288, 20.228], [1.873, 10.457, 14.653], [9.521, 4.485, 24.693], [3.175, 7.819, 21.278], [9.297, 9.011, 17.314], [3.16, 0.983, 24.879], [0.083, 2.727, 23.99], [7.445, 1.717, 16.162], [6.998, 9.737, 23.337], [8.525, 4.328, 22.92], [0.55, 5.285, 17.564], [8.303, 9.731, 25.059], [0.082, 6.233, 23.993], [0.081, 9.731, 24.001], [6.107, 7.987, 23.96], [0.794, 4.48, 25.766], [4.059, 4.502, 23.014], [4.1, 0.997, 23.015], [2.284, 8.221, 17.961], [9.141, 0.845, 21.05], [1.572, 6.264, 21.154], [5.946, 0.884, 14.087], [9.52, 7.985, 24.702], [9.136, 7.917, 20.948], [3.162, 4.487, 24.878], [5.104, 6.239, 22.307], [8.326, 8.428, 19.103], [5.502, 0.689, 20.383], [4.758, 5.234, 18.518], [8.374, 4.296, 19.035], [3.816, 0.821, 19.11], [2.598, 9.739, 23.056], [0.794, 0.985, 25.775], [6.586, 9.473, 19.428], [0.621, 7.965, 21.785], [1.997, 8.027, 15.858], [3.288, 4.834, 21.075], [1.833, 2.732, 24.926], [0.793, 7.98, 25.773], [7.585, 9.702, 21.301], [1.588, 9.669, 21.24], [7.009, 3.32, 13.864], [1.261, 1.879, 19.235], [10.155, 9.752, 20.399], [1.423, 5.875, 12.513], [3.331, 2.392, 17.954], [6.097, 3.86, 16.384], [6.286, 2.313, 14.982], [4.352, 7.73, 17.363], [9.023, 6.908, 16.564], [6.502, 5.936, 12.695], [4.421, 2.429, 15.295], [2.447, 6.388, 14.545], [2.543, 9.658, 19.42], [4.046, 6.704, 13.548], [1.142, 1.37, 17.559], [9.929, 5.452, 16.344], [5.047, 10.115, 18.118], [5.867, 2.723, 18.88], [7.289, 2.576, 21.278], [2.307, 0.122, 17.187], [9.864, 2.66, 20.695], [6.218, 7.367, 15.517], [7.462, 3.235, 17.721], [5.547, 8.59, 16.437], [8.897, 4.105, 16.248], [10.097, 0.509, 17.574], [3.664, 0.694, 14.349], [2.47, 6.685, 19.22], [7.12, 9.23, 17.107], [1.176, 7.894, 11.504], [0.382, 8.273, 18.116]]}, "structure_after_r2SCAN": {"cell_angstrom": [10.5, 10.5, 31.0], "elements": "O O Si O Si Si Si O O O O Si O O O O O O O Si O Si O Si O Si Si O O Si O Si O O O O O Si O O Si O Si Si O O Si O O O O Si Si O O O Si O Si O O O O O O O O Si O Si Si O O O O O Hf O O Hf Hf Hf O O Hf O O O O O Hf O O Hf Hf Hf Hf O O O O O Hf O Hf O O O Hf O O O O O O O Hf Hf Hf Hf Hf O Hf Hf O O O O O O Hf O O Hf O O O Hf O O Hf O O O O O O Tc O O O O Sc O O Tc Tc O O O O O O Sc Tc O O Sc O O Sc O", "tags": "1010111001001001011010101001001001000011101110100000010011100111011000101121211111112112222112121211112112212112222211111121211111112111122111111111111111111111111111111111", "positions_angstrom": [[3.448, 1.178, 9.991], [4.858, 1.587, 7.693], [5.135, 7.082, 9.493], [4.294, 5.002, 6.772], [10.413, 2.454, 11.756], [0.937, 9.136, 14.813], [6.401, 1.781, 19.967], [9.667, 4.363, 6.176], [8.791, 8.791, 8.319], [1.226, 1.686, 11.31], [9.619, 6.216, 7.839], [8.195, 3.984, 6.797], [4.564, 6.524, 10.906], [8.882, 0.385, 5.225], [7.023, 5.058, 6.441], [9.84, 3.4, 10.552], [2.601, 3.229, 5.96], [3.385, 0.834, 12.506], [7.457, 2.335, 10.479], [2.325, 1.642, 6.061], [9.951, 9.197, 15.476], [7.65, 1.052, 6.071], [6.05, 8.396, 9.819], [9.894, 7.629, 8.576], [5.605, 8.43, 12.399], [5.708, 5.776, 7.028], [1.197, 8.036, 6.3], [9.047, 5.648, 12.818], [0.794, 8.129, 7.897], [0.125, 5.529, 6.746], [7.901, 7.62, 11.48], [8.999, 10.402, 8.325], [2.305, 1.253, 7.664], [7.655, 0.955, 19.273], [0.942, 1.291, 5.318], [7.701, 0.554, 7.623], [5.988, 5.991, 8.616], [3.509, 1.893, 8.571], [7.215, 10.267, 11.395], [2.784, 5.264, 15.896], [5.07, 6.877, 12.441], [0.524, 9.231, 5.447], [6.724, 8.74, 11.261], [2.485, 0.633, 11.194], [0.163, 3.484, 13.009], [8.339, 3.732, 8.394], [0.024, 5.085, 13.079], [3.242, 3.494, 8.58], [4.696, 9.592, 7.137], [5.389, 7.23, 6.367], [7.774, 2.646, 6.018], [4.857, 0.524, 6.436], [4.173, 8.086, 7.044], [7.767, 5.022, 10.637], [3.883, 7.493, 8.538], [3.593, 0.827, 5.452], [8.322, 3.646, 9.992], [1.968, 9.612, 11.016], [7.779, 6.045, 11.888], [1.544, 5.079, 7.406], [6.196, 0.616, 5.537], [9.218, 1.415, 12.183], [0.986, 8.218, 13.483], [10.288, 7.465, 10.141], [0.556, 6.672, 5.679], [9.184, 0.439, 9.818], [0.196, 5.471, 14.767], [10.387, 0.167, 5.805], [2.803, 8.039, 6.184], [2.924, 4.26, 7.175], [8.2, 0.974, 10.989], [10.269, 0.291, 7.415], [2.381, 2.775, 22.979], [8.32, 0.936, 22.91], [5.937, 4.456, 23.893], [4.451, 9.75, 15.35], [1.662, 6.203, 24.87], [2.412, 6.177, 23.044], [0.82, 2.673, 16.386], [8.939, 4.628, 20.8], [3.876, 4.067, 16.943], [4.228, 6.286, 20.009], [5.466, 7.826, 19.799], [8.368, 8.043, 22.918], [9.347, 0.954, 24.648], [4.838, 2.726, 22.485], [4.865, 9.701, 22.517], [5.935, 0.956, 23.9], [8.133, 2.704, 24.994], [2.991, 7.954, 24.831], [6.825, 6.209, 23.275], [0.446, 0.86, 21.885], [2.875, 1.164, 20.986], [1.662, 9.7, 24.874], [3.926, 7.964, 23.019], [6.825, 2.705, 23.275], [1.195, 2.59, 21.281], [8.131, 6.198, 24.99], [7.658, 6.23, 21.366], [0.509, 4.49, 21.57], [9.985, 6.269, 20.163], [1.615, 10.574, 14.629], [9.349, 4.454, 24.635], [3.016, 7.784, 21.208], [9.16, 9.033, 17.287], [2.987, 0.952, 24.821], [-0.09, 2.696, 23.932], [7.164, 1.871, 16.183], [6.825, 9.706, 23.278], [8.34, 4.291, 22.858], [0.346, 5.316, 17.55], [8.13, 9.7, 25.001], [-0.091, 6.202, 23.934], [-0.091, 9.7, 23.943], [5.934, 7.956, 23.902], [0.622, 4.449, 25.708], [3.888, 4.47, 22.966], [3.936, 0.965, 22.965], [2.17, 8.235, 17.91], [8.975, 0.822, 20.991], [1.407, 6.248, 21.095], [5.691, 1.083, 14.042], [9.347, 7.954, 24.644], [8.984, 7.904, 20.897], [2.989, 4.456, 24.82], [4.944, 6.203, 22.243], [8.183, 8.394, 19.046], [5.339, 0.6, 20.342], [4.56, 5.174, 18.447], [8.111, 4.307, 19.044], [3.687, 0.864, 19.055], [2.433, 9.719, 22.989], [0.622, 0.954, 25.717], [6.422, 9.414, 19.352], [0.46, 7.955, 21.725], [1.874, 8.139, 15.817], [3.114, 4.796, 21.015], [1.661, 2.701, 24.868], [0.621, 7.949, 25.715], [7.434, 9.647, 21.238], [1.432, 9.657, 21.17], [6.868, 3.466, 13.874], [1.033, 1.947, 19.173], [10.013, 9.741, 20.312], [1.272, 5.894, 12.518], [3.078, 2.411, 17.876], [5.818, 4.02, 16.299], [6.064, 2.484, 14.958], [4.212, 7.719, 17.203], [8.855, 6.905, 16.52], [6.378, 5.925, 12.702], [4.157, 2.596, 15.243], [2.258, 6.524, 14.447], [2.413, 9.673, 19.356], [3.904, 6.743, 13.492], [0.966, 1.429, 17.505], [9.744, 5.449, 16.318], [4.871, 10.09, 18.046], [5.608, 2.596, 18.84], [7.107, 2.496, 21.221], [2.13, 0.186, 17.142], [9.68, 2.652, 20.666], [6.06, 7.61, 15.293], [7.106, 3.393, 17.704], [5.361, 8.702, 16.346], [8.7, 4.117, 16.294], [9.945, 0.534, 17.482], [3.419, 0.836, 14.357], [2.32, 6.677, 19.144], [6.96, 9.234, 17.087], [1.136, 7.911, 11.468], [0.258, 8.28, 18.034]]}, "run_times": ["melt and quench of 2 cells with the learned potential PET-MAD, 64 runs (172 atoms): 2,296 to 7,483 s each on 4 vCPUs (AMD EPYC, Intel Xeon).", "r²SCAN relaxation, 128 runs (172 atoms): 174 to 1,281 s each on 16 vCPUs (AMD EPYC, Intel Xeon).", "HSE06 single point, 4 runs (172 atoms): 741 to 2,002 s each on 16 vCPUs (AMD EPYC, Intel Xeon)."]}